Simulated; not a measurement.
{"formula": "CuVO3", "space_group": "R-3", "property": "point defect", "of": {"defect": "C on O's site"}, "method": {"name": "HSE06 supercell at one k-point, with the atoms held where r²SCAN left them after a search in PBEsol, and corrected for its size", "program": "VASP 6.6.1, with our DFT code for the band gap and the permittivities, and pydefect 0.10.1 for the correction", "known_error": "Only two deep acceptors' levels were checked, which were 0.06 and 0.13 eV deeper than measured."}, "notes": ["Charges from +2 to −2 were calculated, in a supercell of 80 atoms whose images lie 9.9 Å apart. There, at one mean-value k-point, away from Γ, VASP relaxed 14 defect structures with PBEsol, and then, with r²SCAN, the best at each charge that the defect held. A relaxation stops, often at its first step in the second functional, once it is predicted to gain under 4 meV more in the first or 8 meV in the second, and that gain is counted. One that runs out of steps may have up to 50 meV left. The size correction (after Kumagai and Oba) uses a static permittivity of 17 to 46 by axis.", "Only the nearest neighbours are listed, so longer bonds may be left out.", "The remaining notes are on the crystal's structure and ground state.", "r²SCAN puts Cu's and Ag's filled d levels too high, so such a compound's gap is typically 0.8 to 1.5 eV too narrow, and can close."], "caution": "Some of these results are doubtful; see the notes after them.", "structure": {"cell": {"a": 4.929, "c": 14.059}, "sites": [["Cu", "6c", 0, 0, 0.1415], ["V", "6c", 0, 0, 0.3552], ["O", "18f", 0.0078, 0.37, 0.9237]], "relaxed_in": "r²SCAN", "starting_structure": "a calculated one from the Materials Project"}, "values": {"host_band_gap_eV": 1.45, "stable_charges": [2, 1, -1, -2], "transition_levels": [{"charges": "+2/+1", "above_valence_band_eV": 0.27, "below_conduction_band_eV": 1.19}, {"charges": "+1/-1", "above_valence_band_eV": 0.64, "below_conduction_band_eV": 0.81}, {"charges": "-1/-2", "above_valence_band_eV": 0.9, "below_conduction_band_eV": 0.55}]}, "ground_state": {"method": "r²SCAN", "program": "our DFT code", "energy_above_hull_meV_per_atom": 0, "magnetic_order": "none"}, "notes_on_the_results": {"notes": ["VASP then ran HSE06 on five of the defect's structures and on the perfect cell, with the atoms held. Those are the states that were stable in r²SCAN or might become so, and the hybrid hasn't tested any other charge. The valence-band top is the perfect cell's highest level, moved by r²SCAN's step from its k-point to the true top, and the gap of 1.5 eV is HSE06's by our DFT code.", "As the Fermi level rises through the gap, the defect's charge goes from +2 to +1, then −1, then −2. (+2/+1) lies 0.27 eV above the valence-band top and 1.19 eV below the conduction-band bottom. (+1/−1) lies 0.64 eV above the valence-band top and 0.81 eV below the conduction-band bottom. It takes more than one electron at once (negative U), and there the charge 0 lies 0.63 eV higher. (−1/−2) lies 0.90 eV above the valence-band top and 0.55 eV below the conduction-band bottom.", "Counting from the valence-band top, the study from r²SCAN's energies, in the same gap, has (+2/−1) unsettled at 0.48 eV; (−1/−2) at 0.99 eV. Not all of that study's levels are settled.", "At a charge of −2, it has 2 V at 1.80 to 1.93 Å and 2 Cu at 1.91 to 1.98 Å, where O had 2 V at 1.77 to 2.07 Å and 1 Cu at 2.02 Å. At a charge of −1, with one unpaired electron, it has 2 V at 1.84 to 1.97 Å and 2 Cu at 1.90 to 1.96 Å, where O had 2 V at 1.77 to 2.07 Å and 1 Cu at 2.02 Å. At a charge of +1, with one unpaired electron and 67% of the atoms' spin on one V, it has 1 O at 1.36 Å, 1 Cu at 1.92 Å and 2 V at 1.97 to 2.19 Å, where O had 2 V at 1.77 to 2.07 Å and 1 Cu at 2.02 Å, and one O atom has moved 1.0 Å towards the defect's site. At a charge of +2, it has 1 O at 1.34 Å, 1 Cu at 1.92 Å and 1 V at 2.17 Å, where O had 2 V at 1.77 to 2.07 Å and 1 Cu at 2.02 Å (of which 1 V is now 2.03 Å away), and one O atom has moved 1.0 Å towards the defect's site.", "At a charge of +1, HSE06 leaves a force of 1.3 eV/Å, net of any in the perfect cell, on an atom, so that state might gain up to some tenths of an eV by relaxing.", "That near the valence-band top, and at so high a charge, (+2/+1) may not lie in the gap at all, given the error of the correction for the cell's size."]}, "run_times": {"this_property": ["Our DFT code, r²SCAN single point (10 atoms, 98 k-points): 5 s on 4 vCPUs (AMD EPYC).", "Our DFT code, HSE06 single point with band energies (10 atoms, 196 k-points, bands at 6 k-points): 85 s on 16 vCPUs (AMD EPYC).", "Our DFT code, r²SCAN single point with band energies (10 atoms, 200 k-points, bands at 4 k-points): 5 s on 4 vCPUs (AMD EPYC).", "Our DFT code, r²SCAN DFPT Γ-point phonons, permittivity and Born charges with their ground state (10 atoms, 432 k-points, further k-points of its own for the field's response): 3.4 min on 4 vCPUs (Intel Xeon Platinum 8259CL).", "pydefect, finite-size charge corrections, 18 runs: 2 to 3 s each on 4 vCPUs, summing to 39 s.", "Its runs, timed or not, include those on the perfect crystal, and the semilocal search for the defect's structures."]}}